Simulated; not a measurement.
{"formula": "TiPdAu4", "space_group": "P2_1/m", "property": "orbital make-up of the electronic states", "method": {"name": "r²SCAN, with Löwdin's projections of the states", "program": "our DFT code", "known_error": "In our tests on 61 crystals, our DFT code and VASP agreed within 0.05 eV on a centre and 1 point on a share nine times in ten, but another choice of orbitals often changes a share by 10 to 60% of itself, and typically moves a centre by 0.1 eV, or by 0.3 for an early metal's d and 0.7 for a metal's p."}, "notes": ["Our DFT code projects the states on free atoms' orbitals, made orthogonal by Löwdin's method, and our own script averages over energy, so counts and shares are approximate.", "A shell's centre is the mean energy of the middle 80% of its filled states, over all its element's atoms, and its marks are the means around their 10% and 90% points. Its count includes its share of the bonds, so a formally empty shell has one too.", "Energies are from the Fermi level, and states are counted down to −12 eV, or −17 for Ti 3d. A shell may have gaps between its marks, so its centre is a mean and needn't be a level. Weight in a distant band can pull a mark far out, and the centre too.", "Densities of states are of both spins, and are converged to about 5%, except beside narrow peaks and in dips. Those at the Fermi level are averaged over about 0.1 eV, so beside a steep edge they take in its tail.", "The rest of the states lies in shells that aren't named, such as most elements' outer s, or in no orbital, as between the atoms. Most metals' empty p shells aren't projected on, so their neighbours' counts and shares take in part of that weight.", "These states are calculated without spin–orbit coupling, which would split Au 5d.", "The remaining notes are on the crystal's structure and ground state.", "r²SCAN can give a metal moments that are too large, or that the real one lacks, and can choose the wrong order."], "values": {"filled_shells": {"Ti 3d": {"electrons_per_atom": 2.8, "centre_eV": -2.3, "lower_mark_eV": -6.2, "upper_mark_eV": -0.2}, "Pd 4d": {"electrons_per_atom": 9.4, "centre_eV": -2.85, "lower_mark_eV": -5.3, "upper_mark_eV": -1.4}, "Au 5d": {"electrons_per_atom": 9.7, "centre_eV": -4.86, "lower_mark_eV": -6.7, "upper_mark_eV": -2.7}}, "states_at_the_fermi_level_per_eV_per_atom": 0.51, "mean_states_per_eV_per_atom_in_ranges_from_the_fermi_level": {"−1.5 to 0 eV": 0.48, "−0.3 to 0 eV": 0.52, "0 to 0.3 eV": 0.63, "0 to 1.5 eV": 0.84}, "shares_at_the_fermi_level_percent": {"Ti 3d": 52, "Au 5d": 13, "Pd 4d": 10, "the rest": 24}, "states_at_the_fermi_level_per_eV_per_atom_of_its_element": {"Ti 3d": 1.62, "Pd 4d": 0.31, "Au 5d": 0.1}}, "structure": {"cell": {"a": 4.96, "b": 5.843, "c": 6.924, "beta": 90.71}, "sites": [["Ti", "2e", 0.1609, 0.25, 0.6697], ["Pd", "2a", 0, 0, 0], ["Au", "2e", 0.4844, 0.25, 0.9925], ["Au", "2e", 0.8412, 0.25, 0.3283], ["Au", "4f", 0.3282, 0.5032, 0.3364]], "relaxed_in": "r²SCAN", "starting_structure": "a calculated one from the Alexandria database"}, "ground_state": {"method": "r²SCAN", "program": "our DFT code", "energy_above_hull_meV_per_atom": 73, "magnetic_order": "antiferromagnetic"}, "notes_on_the_results": {"notes": ["Within 1.5 eV of the Fermi level the density of states, per eV and atom and averaged over about 0.1 eV, is highest (1.23) at +0.60 eV. It stays above half of that from +0.12 to +1.48 eV. Within 1.5 eV of the Fermi level it is lowest (0.43) at −0.60 eV."]}, "run_times": {"this_property": ["Our DFT code, r²SCAN single point with density of states (12 atoms, 210 k-points, 1,430-point k-mesh for the density of states, spin-polarised): 5.5 min on 16 vCPUs (Intel Xeon)."]}}